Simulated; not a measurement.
{"formula": "MgCo5MnO12", "space_group": "P1", "property": "refractive index and optical absorption", "method": {"name": "r²SCAN+U+rVV10 by independent particles, moved to HSE06's gap, without excitons, local fields, phonons or spin–orbit coupling", "program": "dft", "known_error": "We have no test on magnets, and in our tests on 54 other crystals with direct gaps over 1.2 eV, it missed the refractive index measured below the gap by 3% on average."}, "notes": ["In a magnet one shift for all transitions is crude, and those within an ion's own shell, which colour many such crystals, are missing. Local fields would lower the index and the absorption most for light polarised perpendicular to its layers. In our tests on four layered semiconductors, that index less the one within the layers was 0.2 to 0.6 too high, so a large birefringence may be half the real one, and a small one many times too small or of the wrong sign.", "The onsets share the error of HSE06's gap. In our tests on 44 magnetic insulators of 3d metals, HSE06 missed the measured gap, mostly an edge of absorption, by 0.7 eV on average, and was usually too wide.", "The remaining notes are on the crystal's structure and ground state.", "In our tests on oxides, the gap in r²SCAN with a U missed measured ones by 0.5 eV on average, and was about as often too wide as too narrow.", "r²SCAN+U+rVV10 can choose the wrong magnetic order, or give one to a crystal that really has none."], "caution": "The crystal's structure or ground state is in some doubt; see the notes after the results.", "values": {"refractive_index_at_long_wavelengths": 2.58, "electronic_permittivity": 6.66, "refractive_index_at_589_nm": 2.85, "refractive_index_at_589_nm_by_polarisation": {"perpendicular to the ab plane": 2.39, "at 10° from a": 3.04, "at 40° from b": 3.05}, "birefringence_at_long_wavelengths": 0.513, "birefringence_at_589_nm": 0.66, "abbe_number": null, "onset_of_direct_absorption_at_1_per_μm_eV": 2.63, "onset_above_band_gap_eV": 0.05, "onset_of_direct_absorption_at_10_per_μm_eV": 2.78, "direct_absorption_at_589_nm_per_μm": 0, "efficiency_of_an_ideal_solar_cell_0.5_μm_thick_by_direct_absorption_percent": 9.8}, "structure": {"cell": {"a": 4.849, "b": 4.844, "c": 9.372, "alpha": 84.97, "beta": 79.88, "gamma": 59.94}, "sites": [["Mg", "1a", -0.0035, -0.0007, 0.008], ["Co", "1a", 0.0934, 0.9984, 0.7277], ["Co", "1a", 0.4202, 0.332, 0.746], ["Co", "1a", 0.5801, 0.9959, 0.2693], ["Co", "1a", 0.7536, 0.6653, 0.7476], ["Co", "1a", 0.9135, 0.3313, 0.2721], ["Mn", "1a", 0.2481, 0.66, 0.2742], ["O", "1a", 0.0546, 0.3141, 0.8503], ["O", "1a", 0.1252, 0.6538, 0.6416], ["O", "1a", 0.2079, 0.3285, 0.3724], ["O", "1a", 0.2707, -0.001, 0.1594], ["O", "1a", 0.3667, 0.6806, 0.8509], ["O", "1a", 0.464, 1.0022, 0.6424], ["O", "1a", 0.5521, 0.6585, 0.3719], ["O", "1a", 0.6292, 0.3232, 0.1599], ["O", "1a", 0.7335, 1.0009, 0.8504], ["O", "1a", 0.7788, 0.3391, 0.6431], ["O", "1a", 0.8787, 0.0003, 0.3726], ["O", "1a", 0.9547, 0.6695, 0.1598]], "relaxed_in": "r²SCAN+U+rVV10 (U = 2.3 eV on Co and 1.7 eV on Mn)", "starting_structure": "a calculated one from the Materials Project"}, "ground_state": {"method": "r²SCAN+U+rVV10", "program": "dft", "energy_above_hull_meV_per_atom": 133, "magnetic_order": "antiferromagnetic", "kind_of_order_is_decided_in_this_method": false}, "notes_on_the_results": {"notes": ["Every transition is moved up by 1.07 eV, which makes the least direct gap 2.62 eV, as in HSE06. The band gap in HSE06 is 2.58 eV, and without phonons nothing is absorbed between the two. The calculated cell, of 38 atoms, is nearly 6 copies of a smaller one, whose bands it folds together, so the least direct gap here may be an indirect gap of that smaller cell.", "The transition across r²SCAN+U+rVV10's least direct gap is weak: its Kane energy 2|p|²/m is 0.01 eV, as a mean over polarisations. The first transition at that point whose mean Kane energy is 1 eV or more lies 2.65 eV higher.", "Some polarisation reaches 1 per μm at 2.62 eV, and at 2.71 eV all of them do, a spread of 0.09 eV. The first polarisation lies at 15° from a and the last at 50° from c, 85° apart.", "Up to 10 eV, the mean ε₂, smoothed by 0.1 eV, has a peak of 9.3 at 5.6 eV.", "The mean index rises by 0.3475 from 656 to 486 nm, for an Abbe number of 5.3, which doesn't count, since the crystal absorbs at or near those wavelengths.", "Sunlight (AM1.5G) offers 5.3 mA/cm² above the band gap of 2.58 eV, of which a film 500 nm thick on a mirror, with no reflection at its front, absorbs 4.7. With only the radiative loss of a perfect absorber with that gap, a film's efficiency would be 9.8%.", "The remaining notes are on the crystal's structure and ground state.", "The magnetic order is undecided, since the lowest states are too close to rank with confidence.", "The gap depends on the order: in r²SCAN+U+rVV10 and on the same k-points, another state, with a net moment of 2.0 μB per formula unit, has a gap that is 0.10 eV narrower."]}, "run_times": {"this_property": ["HSE06 single point with band energies (38 atoms, 24 k-points, bands at 4 k-points, spin-polarised): 2.5 min on 32 vCPUs (Intel Xeon).", "r²SCAN+U+rVV10 single point with independent-particle optics (38 atoms, 112 k-points, 56-point k-mesh for the optics, 334 bands, k·p interpolation between the k-points, spin-polarised): 5.0 min on 16 vCPUs (AMD EPYC).", "r²SCAN+U+rVV10 single point with independent-particle optics (38 atoms, 112 k-points, 1 k-point for the optics, 110 empty bands, spin-polarised): 7.6 min on 16 vCPUs (AMD EPYC).", "Together these used 4.7 vCPU-hours."]}}